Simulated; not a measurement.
{"material": "amorphous SiO₂/largely crystalline HfO₂ with an oxide layer of 50% Lu and 50% V", "family": "dipole layers between amorphous silica and largely crystalline hafnia", "design": {"dopant": "V", "codopant": "Lu", "share": 50}, "added_cations_1e14_per_cm2": {"Lu": 3.63, "V": 3.63}, "method": "Learned potentials made this structure. NEP89 quenched the two films, and PET-MAD relaxed them, and then, with every mass set to 25 u, melted the middle of the stack at 5000 K, held it at 3200 K for 4.5 ps, cooled it to 1400 K in 9 ps and then to 100 K, and relaxed it. r²SCAN at 500 eV (PAW, Γ point, dipole correction) then relaxed it for up to 12 steps, towards 0.12 eV/Å. Atoms tagged 0 stayed where the potentials put them, and those tagged 2 moved as one body. The undoped stacks' and crystalline oxides' values were calculated beforehand in the DFT code, with the same PAW files. A threshold shift is the vacuum step of a blank, which is the same stack with a layer of HfO₂, less this stack's.", "check_against_measurements": "This method missed its check: for six elements, differences between mean shifts were 0.32 V off, where 0.25 was allowed and predicting no change gives 0.44. That supports a large change's direction, and not its size. The other quantities are unchecked. No measured shift was compared for Lu. No measured shift was compared for V.", "limits": "There is no silicon channel, gate metal or fixed charge, and the layer was put at the interface by hand. The potentials have no explicit long-range electrostatics. PET-MAD's energies favour large dipoles more than r²SCAN's do, so it probably exaggerates differences between layers. The slab's free faces can set its gap. The melt's height is fixed by an assumed volume for each oxide, which the added thickness mostly repeats.", "note": "This is one small glass. Its step scatters from glass to glass by 0.6 to 1.2 V, depending on the layer, so only the mean of many is a prediction. A state's shares are as the DFT code divides it among the atoms, and another division would give other shares.", "zero_of_the_shifts": "The blank only adds HfO₂ to HfO₂, which should shift nothing, yet its vacuum step lies 0.26 ± 0.05 V from that of the stack with no layer, for an unknown cause. So the zero of these shifts is unsure by about that much, and those from the blank were mostly more negative than the measured ones. This layer's mean shift is negative from the blank and positive from the stack with no layer, so the calculation doesn't show which way it moves a threshold.", "threshold_shift_of_all_cells_V": {"mean": -0.132, "standard_error": 0.076, "cells": 128, "mean_from_the_stack_with_no_layer": 0.132}, "r2SCAN": {"vacuum_step_hafnia_less_silica_eV": -0.625, "slab_gap_eV": 1.789, "highest_filled_state_shares": {"O": 0.95, "Si": 0.0, "Hf": 0.05, "Lu": 0.0, "V": 0.0}, "lowest_empty_state_shares": {"O": 0.26, "Si": 0.02, "Hf": 0.01, "Lu": 0.0, "V": 0.71}, "threshold_shift_V": -0.325, "largest_force_left_eV_per_angstrom": 0.068, "dopants": {"Lu": {"effective_coordination_number": 4.55, "oxygen_bond_angstrom": 2.171, "share_of_its_oxygens_on_Si": 0.22, "share_of_its_oxygens_on_Hf": 0.67}, "V": {"effective_coordination_number": 4.03, "oxygen_bond_angstrom": 1.73, "share_of_its_oxygens_on_Si": 0.18, "share_of_its_oxygens_on_Hf": 0.71}}, "Si_O_Si_bridges": 42, "oxygens_on_one_Si": 12, "O_O_bonds": 0}, "structure_from_the_learned_potentials": {"cell_angstrom": [10.5, 10.5, 30.0], "elements": "O O O O Si O O Si O O O Si O O Si O O Si O O O O O O O O O O Si O Si O Si O O Si O Si O O O O Si O Si O O Si O O Si Si Si O O Si O O O O O Si Si O Si Si O Si Si Si O O O O O O O O O O Hf Hf Hf Hf Hf O Hf O O Hf Hf O O O O O O O O Hf O O O Hf Hf O Hf O O Hf Hf O Hf O O Hf O O O O O O Hf O O Hf Hf Hf O O Hf Hf Hf O Hf O O O O O O O O O Lu V Lu V O Lu O O O O V O O V O O O O O O O O Lu O", "tags": "010000101011000010001100101101100111011101101010101010001111111000110110212121212221211122121222221122121221111222212111122112112111222211111221111111111111111111111111", "positions_angstrom": [[1.927, 1.31, 7.854], [6.168, 9.96, 16.898], [3.949, 4.829, 6.083], [0.362, 1.265, 5.733], [1.901, 1.433, 6.221], [4.692, 8.739, 5.599], [8.551, 6.114, 12.005], [2.369, 4.428, 6.213], [9.997, 0.171, 15.026], [0.579, 6.617, 7.657], [1.151, 6.429, 12.773], [2.82, 2.494, 12.327], [9.398, 4.539, 7.434], [5.057, 4.369, 8.284], [8.849, 8.543, 6.279], [2.846, 0.21, 5.707], [2.026, 8.68, 13.81], [0.757, 1.27, 8.971], [10.086, 7.746, 5.558], [2.122, 8.178, 6.078], [10.019, 3.682, 11.978], [7.733, 7.009, 9.714], [7.41, 8.107, 5.646], [7.438, 3.297, 8.659], [3.346, 1.455, 11.17], [5.612, 6.641, 6.893], [4.759, 8.049, 9.885], [1.981, 8.519, 11.253], [5.364, 5.053, 6.853], [0.383, 2.323, 16.359], [4.904, 1.249, 10.758], [6.166, 9.104, 7.717], [8.04, 3.655, 7.182], [4.009, 3.096, 13.213], [0.276, 5.014, 9.804], [8.742, 8.213, 9.444], [9.86, 1.13, 8.166], [9.656, 1.684, 15.505], [5.724, 1.271, 12.211], [0.61, 2.48, 9.952], [2.357, 2.89, 5.66], [10.238, 9.622, 12.095], [7.278, 6.246, 11.079], [6.804, 4.389, 6.372], [0.677, 3.803, 10.803], [1.598, 4.3, 7.669], [6.239, 7.179, 11.872], [5.981, 8.136, 6.409], [8.868, 1.236, 11.758], [1.528, 5.65, 5.458], [8.684, 10.126, 11.784], [9.491, 1.085, 6.579], [6.107, 3.846, 9.418], [8.904, 10.156, 6.127], [3.611, 9.394, 7.905], [0.962, 7.053, 6.14], [7.516, 3.342, 12.58], [10.247, 8.018, 10.008], [8.253, 9.549, 10.319], [0.928, 10.428, 9.846], [6.492, 4.945, 10.522], [8.904, 2.605, 12.59], [4.892, 7.946, 11.517], [8.875, 8.168, 7.853], [4.966, 9.235, 8.796], [0.256, 5.11, 8.172], [3.736, 7.15, 12.323], [2.205, 7.601, 12.602], [3.306, 9.262, 6.306], [0.625, 9.144, 10.742], [5.173, 0.121, 9.642], [8.444, 2.309, 6.359], [2.587, 6.603, 24.48], [2.503, 0.178, 20.886], [2.583, 1.354, 24.482], [9.368, 7.762, 17.089], [6.084, 9.043, 24.538], [6.624, 1.709, 18.665], [4.332, 1.393, 22.528], [6.194, 5.306, 20.816], [9.585, 5.232, 23.008], [4.335, 2.646, 24.112], [0.836, 7.895, 24.11], [7.658, 0.909, 20.112], [7.834, 7.896, 24.11], [10.141, 4.979, 17.734], [1.407, 7.038, 20.432], [6.534, 1.24, 14.509], [7.834, 1.396, 22.527], [0.835, 2.645, 24.111], [6.344, 1.558, 16.729], [2.585, 9.044, 24.542], [6.671, 6.524, 16.41], [0.836, 4.117, 22.722], [0.831, 1.394, 22.526], [2.585, 3.794, 24.54], [9.583, 6.6, 24.48], [7.832, 6.645, 22.525], [9.32, 2.012, 19.726], [1.285, 10.442, 14.157], [6.083, 6.602, 24.48], [9.585, 3.791, 24.533], [9.317, 5.129, 20.823], [2.587, 10.482, 23.013], [5.913, 3.066, 13.714], [6.084, 1.353, 24.482], [6.084, 5.232, 23.009], [3.186, 8.145, 16.804], [10.104, 7.85, 20.518], [8.357, 8.404, 20.73], [4.212, 9.776, 20.152], [7.834, 9.368, 22.722], [6.085, 10.482, 23.012], [9.585, 9.04, 24.533], [6.085, 3.794, 24.537], [4.134, 9.842, 16.496], [4.332, 6.643, 22.523], [7.84, 6.874, 19.385], [6.072, 3.524, 15.81], [9.42, 10.335, 20.977], [5.999, 0.015, 20.926], [4.334, 4.116, 22.723], [4.334, 7.894, 24.11], [6.145, 5.167, 13.917], [3.727, 10.448, 18.4], [7.835, 2.646, 24.111], [0.681, 0.817, 20.163], [2.853, 5.948, 17.123], [4.335, 9.366, 22.723], [2.489, 4.071, 17.0], [9.838, 3.045, 18.096], [4.502, 6.469, 20.271], [9.586, 10.482, 23.01], [0.838, 9.368, 22.724], [2.585, 5.231, 23.01], [7.834, 4.118, 22.721], [0.722, 10.098, 18.692], [4.264, 5.813, 18.487], [5.475, 8.151, 19.59], [1.479, 6.923, 18.473], [1.129, 2.378, 18.919], [9.585, 1.35, 24.483], [0.834, 6.643, 22.526], [3.076, 8.09, 20.485], [1.083, 8.68, 17.25], [6.004, 10.318, 13.364], [2.43, 2.067, 17.194], [7.851, 5.236, 20.001], [8.51, 1.95, 16.64], [7.057, 8.171, 17.76], [5.073, 9.62, 14.55], [4.197, 5.757, 15.58], [4.382, 1.459, 16.393], [7.891, 9.597, 19.191], [5.815, 5.335, 15.556], [1.014, 6.646, 15.95], [7.94, 4.146, 18.762], [9.974, 6.228, 16.549], [7.635, 9.69, 12.957], [2.063, 3.774, 11.615], [2.144, 0.02, 15.926], [1.796, 1.589, 13.218], [2.651, 5.52, 20.868], [5.383, 2.649, 10.158], [9.418, 2.527, 14.131], [5.049, 9.47, 12.06], [9.921, 5.519, 13.29], [9.14, 5.6, 15.225]]}, "structure_after_r2SCAN": {"cell_angstrom": [10.5, 10.5, 30.0], "elements": "O O O O Si O O Si O O O Si O O Si O O Si O O O O O O O O O O Si O Si O Si O O Si O Si O O O O Si O Si O O Si O O Si Si Si O O Si O O O O O Si Si O Si Si O Si Si Si O O O O O O O O O O Hf Hf Hf Hf Hf O Hf O O Hf Hf O O O O O O O O Hf O O O Hf Hf O Hf O O Hf Hf O Hf O O Hf O O O O O O Hf O O Hf Hf Hf O O Hf Hf Hf O Hf O O O O O O O O O Lu V Lu V O Lu O O O O V O O V O O O O O O O O Lu O", "tags": "010000101011000010001100101101100111011101101010101010001111111000110110212121212221211122121222221122121221111222212111122112112111222211111221111111111111111111111111", "positions_angstrom": [[1.927, 1.31, 7.854], [6.006, 9.766, 16.808], [3.949, 4.829, 6.083], [0.362, 1.265, 5.733], [1.901, 1.433, 6.221], [4.692, 8.739, 5.599], [8.571, 5.99, 12.152], [2.369, 4.428, 6.213], [9.878, -0.032, 14.913], [0.579, 6.617, 7.657], [1.176, 6.357, 12.564], [2.766, 2.392, 12.29], [9.398, 4.539, 7.434], [5.057, 4.369, 8.284], [8.849, 8.543, 6.279], [2.846, 0.21, 5.707], [2.019, 8.563, 13.73], [0.757, 1.27, 8.971], [10.086, 7.746, 5.558], [2.122, 8.178, 6.078], [10.026, 3.644, 12.008], [7.927, 6.877, 9.776], [7.41, 8.107, 5.646], [7.438, 3.297, 8.659], [3.325, 1.402, 11.108], [5.612, 6.641, 6.893], [4.804, 8.005, 9.837], [2.072, 8.52, 11.192], [5.364, 5.053, 6.853], [0.214, 2.088, 16.304], [4.895, 1.226, 10.735], [6.166, 9.104, 7.717], [8.04, 3.655, 7.182], [3.946, 2.931, 13.222], [0.272, 5.006, 9.804], [8.822, 8.149, 9.445], [9.86, 1.13, 8.166], [9.503, 1.463, 15.428], [5.716, 1.18, 12.174], [0.586, 2.489, 9.935], [2.357, 2.89, 5.66], [10.293, 9.556, 12.079], [7.365, 6.172, 11.14], [6.804, 4.389, 6.372], [0.663, 3.8, 10.812], [1.598, 4.3, 7.669], [6.319, 7.178, 11.832], [5.981, 8.136, 6.409], [8.937, 1.177, 11.695], [1.528, 5.65, 5.458], [8.728, 10.076, 11.754], [9.491, 1.085, 6.579], [6.108, 3.841, 9.426], [8.904, 10.156, 6.127], [3.611, 9.394, 7.905], [0.962, 7.053, 6.14], [7.47, 3.211, 12.486], [10.35, 8.004, 9.949], [8.309, 9.476, 10.3], [0.953, 10.442, 9.852], [6.514, 4.927, 10.536], [8.888, 2.547, 12.541], [4.94, 7.886, 11.468], [8.875, 8.168, 7.853], [4.966, 9.235, 8.796], [0.256, 5.11, 8.172], [3.784, 7.059, 12.244], [2.252, 7.52, 12.495], [3.306, 9.262, 6.306], [0.7, 9.126, 10.704], [5.193, 0.121, 9.609], [8.444, 2.309, 6.359], [2.457, 6.323, 24.319], [2.37, -0.113, 20.726], [2.453, 1.074, 24.322], [9.195, 7.568, 16.946], [5.955, 8.763, 24.378], [6.45, 1.499, 18.606], [4.202, 1.113, 22.368], [6.048, 5.024, 20.649], [9.456, 4.952, 22.848], [4.205, 2.366, 23.952], [0.706, 7.615, 23.949], [7.519, 0.66, 20.006], [7.704, 7.616, 23.949], [9.986, 4.753, 17.636], [1.238, 6.699, 20.227], [6.444, 1.08, 14.464], [7.704, 1.116, 22.367], [0.706, 2.365, 23.95], [6.184, 1.347, 16.676], [2.456, 8.764, 24.381], [6.44, 6.341, 16.348], [0.707, 3.837, 22.561], [0.701, 1.114, 22.366], [2.456, 3.514, 24.379], [9.454, 6.32, 24.32], [7.702, 6.365, 22.365], [9.178, 1.772, 19.625], [1.162, 10.295, 13.997], [5.954, 6.322, 24.32], [9.456, 3.511, 24.373], [9.218, 4.853, 20.662], [2.458, 10.202, 22.853], [5.87, 2.91, 13.63], [5.955, 1.073, 24.322], [5.955, 4.952, 22.849], [2.93, 7.935, 16.567], [9.977, 7.584, 20.401], [8.233, 8.152, 20.588], [4.073, 9.446, 20.035], [7.705, 9.088, 22.562], [5.955, 10.202, 22.852], [9.456, 8.76, 24.373], [5.956, 3.514, 24.376], [3.966, 9.62, 16.354], [4.203, 6.363, 22.363], [7.724, 6.613, 19.256], [5.904, 3.348, 15.737], [9.307, 10.078, 20.824], [5.88, -0.304, 20.778], [4.205, 3.836, 22.562], [4.205, 7.614, 23.95], [6.039, 4.998, 13.832], [3.616, 10.072, 18.271], [7.706, 2.366, 23.95], [0.559, 0.605, 20.045], [2.659, 5.763, 16.914], [4.205, 9.086, 22.563], [2.277, 3.887, 16.729], [9.689, 2.818, 18.021], [4.339, 6.157, 20.106], [9.457, 10.202, 22.85], [0.709, 9.088, 22.563], [2.456, 4.951, 22.849], [7.705, 3.838, 22.561], [0.568, 9.936, 18.519], [4.014, 5.562, 18.311], [5.339, 7.834, 19.457], [1.237, 6.719, 18.235], [1.006, 2.194, 18.832], [9.456, 1.07, 24.322], [0.704, 6.363, 22.365], [2.897, 7.767, 20.302], [0.853, 8.528, 17.077], [6.007, 10.172, 13.32], [2.266, 1.894, 17.061], [7.723, 4.979, 19.878], [8.342, 1.698, 16.551], [6.918, 7.977, 17.645], [5.144, 9.357, 14.47], [4.018, 5.576, 15.393], [4.224, 1.224, 16.313], [7.766, 9.364, 19.058], [5.636, 5.147, 15.455], [0.715, 6.3, 15.596], [7.787, 3.902, 18.629], [9.75, 5.983, 16.446], [7.672, 9.626, 12.905], [2.055, 3.713, 11.613], [2.009, -0.128, 15.778], [1.711, 1.464, 13.123], [2.496, 5.209, 20.698], [5.368, 2.646, 10.163], [9.323, 2.378, 14.096], [5.02, 9.422, 11.986], [10.034, 5.473, 13.423], [8.825, 5.347, 15.209]]}, "run_times": ["melt and quench of 2 cells with the learned potential PET-MAD, 64 runs (168 atoms): 2,407 to 5,410 s each on 4 vCPUs (AMD EPYC, Intel Xeon).", "r²SCAN relaxation, 128 runs (168 atoms): 108 to 1,601 s each on 16 vCPUs (AMD EPYC, Intel Xeon).", "HSE06 single point, 4 runs (168 atoms): 664 to 1,218 s each on 16 vCPUs (AMD EPYC, Intel Xeon)."]}